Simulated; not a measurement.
{"formula": "K3MoH8", "space_group": "I-42m", "property": "magnetic ground state among collinear orders", "method": {"name": "r²SCAN", "program": "dft", "known_error": "On insulators without a U in our tests, it told rightly whether a magnet has a net moment or is an antiferromagnet in 124 of 135, missed measured ordered moments by 0.4 μB on average, and gave an order to 9 of 22 that really have none. Its competing phases and elements may have used any of our builds. Put on one zero, their energies agreed within 0.13 meV per atom in nine of ten, but about one magnetic run in fifty ended in another state."}, "notes": ["The moments are spins alone, and a site's is that within a sphere whose radius is about 0.4 of its atom's shortest bond."], "caution": "Some of these results are doubtful; see the notes after them.", "structure": {"cell": {"a": 6.304, "c": 8.25}, "sites": [["K", "2a", 0, 0, 0], ["K", "4d", 0, 0.5, 0.25], ["Mo", "2b", 0, 0, 0.5], ["H", "8i", 0.1079, 0.1079, 0.3234], ["H", "8i", 0.1967, 0.1967, 0.5543]], "relaxed_in": "r²SCAN", "starting_structure": "a calculated one from the Alexandria database"}, "values": {"magnetic_order": "antiferromagnetic", "kind_of_order_is_decided_in_this_method": true, "net_moment_μB_per_formula_unit": 0.0, "site_moments_μB": {"Mo": [0.38, -0.38]}, "list_of_orders": [{"order": "the ground state's order (spins opposed in half of the Mo–Mo pairs at 6.07 Å and all at 6.30 Å)", "energy_meV_per_magnetic_atom": -1.9}, {"order": "spins opposed in all of the Mo–Mo pairs at 6.07 Å and none at 6.30 Å", "energy_meV_per_magnetic_atom": -1.5}, {"order": "spins opposed in half of the Mo–Mo pairs at 6.07 Å and half at 6.30 Å", "energy_meV_per_magnetic_atom": -1.4}, {"order": "parallel spins", "energy_meV_per_magnetic_atom": 0}]}, "ground_state": {"method": "r²SCAN", "program": "dft", "energy_above_hull_meV_per_atom": 0}, "notes_on_the_results": {"notes": ["By their coarse meshes of k-points, the list's energies can be several meV off.", "Spins are opposed in half of the Mo–Mo pairs at 6.07 Å and in all at 6.30 Å. The spins form alternating (110) layers, 4.5 Å apart. With its spins parallel, the net moment is 1.00 μB per formula unit, which counts the spin outside the spheres too.", "This is the lowest state found from five collinear starts. The list's distances and energies, per Mo, are from rougher runs with fewer k-points, on the structure relaxed from parallel spins. With the full k-points, and relaxed only where that promised a gain, this state lies 1.9 meV per Mo below parallel spins. Relaxing this order promised next to no gain, so its structure is the one to which the parallel start relaxed. The list leaves out the state without moments, which lies at +490.", "Without a U, the gap in r²SCAN of a compound with moments on an open d shell can be several times too narrow."]}}